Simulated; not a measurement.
{"material": "amorphous SiO₂/largely crystalline HfO₂ with an oxide layer of 50% Ca and 50% Zr", "family": "dipole layers between amorphous silica and largely crystalline hafnia", "design": {"dopant": "Zr", "codopant": "Ca", "share": 50}, "added_cations_1e14_per_cm2": {"Ca": 3.63, "Zr": 3.63}, "method": "Learned potentials made this structure. NEP89 quenched the two films, and PET-MAD relaxed them, and then, with every mass set to 25 u, melted the middle of the stack at 5000 K, held it at 3200 K for 4.5 ps, cooled it to 1400 K in 9 ps and then to 100 K, and relaxed it. r²SCAN at 500 eV (PAW, Γ point, dipole correction) then relaxed it for up to 12 steps, towards 0.12 eV/Å. Atoms tagged 0 stayed where the potentials put them, and those tagged 2 moved as one body. The undoped stacks' and crystalline oxides' values were calculated beforehand in the DFT code, with the same PAW files. A threshold shift is the vacuum step of a blank, which is the same stack with a layer of HfO₂, less this stack's.", "check_against_measurements": "This method missed its check: for six elements, differences between mean shifts were 0.32 V off, where 0.25 was allowed and predicting no change gives 0.44. That supports a large change's direction, and not its size. The other quantities are unchecked. No measured shift was compared for Ca. No measured shift was compared for Zr.", "limits": "There is no silicon channel, gate metal or fixed charge, and the layer was put at the interface by hand. The potentials have no explicit long-range electrostatics. PET-MAD's energies favour large dipoles more than r²SCAN's do, so it probably exaggerates differences between layers. The slab's free faces can set its gap. The melt's height is fixed by an assumed volume for each oxide, which the added thickness mostly repeats.", "note": "This is one small glass. Its step scatters from glass to glass by 0.6 to 1.2 V, depending on the layer, so only the mean of many is a prediction. A state's shares are as the DFT code divides it among the atoms, and another division would give other shares.", "zero_of_the_shifts": "The blank only adds HfO₂ to HfO₂, which should shift nothing, yet its vacuum step lies 0.26 ± 0.05 V from that of the stack with no layer, for an unknown cause. So the zero of these shifts is unsure by about that much, and those from the blank were mostly more negative than the measured ones.", "threshold_shift_of_all_cells_V": {"mean": -0.482, "standard_error": 0.075, "cells": 127, "mean_from_the_stack_with_no_layer": -0.213}, "r2SCAN": {"vacuum_step_hafnia_less_silica_eV": -0.566, "slab_gap_eV": 4.161, "highest_filled_state_shares": {"O": 0.95, "Si": 0.0, "Hf": 0.05, "Zr": 0.0, "Ca": 0.0}, "lowest_empty_state_shares": {"O": 0.46, "Si": 0.03, "Hf": 0.15, "Zr": 0.3, "Ca": 0.05}, "threshold_shift_V": -1.136, "largest_force_left_eV_per_angstrom": 0.047, "dopants": {"Ca": {"effective_coordination_number": 5.06, "oxygen_bond_angstrom": 2.364, "share_of_its_oxygens_on_Si": 0.47, "share_of_its_oxygens_on_Hf": 0.42}, "Zr": {"effective_coordination_number": 4.87, "oxygen_bond_angstrom": 2.05, "share_of_its_oxygens_on_Si": 0.35, "share_of_its_oxygens_on_Hf": 0.53}}, "Si_O_Si_bridges": 43, "oxygens_on_one_Si": 10, "O_O_bonds": 0}, "structure_from_the_learned_potentials": {"cell_angstrom": [10.5, 10.5, 29.0], "elements": "O O O O O Si Si Si Si O Si Si O O O O O O O O Si Si O O Si Si O O O O Si O O Si Si O O Si O O Si Si Si Si O Si O O O O O O Si Si O O O Si O O O O O Si O O O O O Si O O Hf O Hf Hf Hf Hf O O O O O O O O O O O Hf O O O O O O O O O O O O O O Hf Hf Hf O O O O O Hf Hf Hf O O O O O Hf Hf Hf Hf Hf Hf O Hf O Hf Hf O O O O O Hf Hf O O Hf O O O O Zr Ca O Ca O O Zr O Zr Ca Ca O O O O Zr O O O", "tags": "01101001111001001110010101100011110000111111101110000111000000000011100122111121112121122122212112121221121221212121121212212222112211112122211211111111111111111111", "positions_angstrom": [[1.5, 6.109, 8.632], [10.352, 1.883, 11.683], [0.698, 10.072, 11.354], [9.453, 1.032, 5.305], [8.134, 8.567, 14.572], [4.208, 8.184, 6.31], [9.647, 2.476, 6.1], [9.652, 4.753, 13.744], [0.771, 8.456, 11.512], [3.604, 9.332, 10.294], [8.265, 4.557, 9.446], [3.072, 6.487, 8.498], [7.533, 4.379, 8.001], [0.676, 4.742, 14.241], [8.498, 3.562, 5.686], [2.8, 2.696, 7.624], [2.382, 1.758, 9.92], [1.51, 3.789, 11.134], [6.882, 6.232, 15.214], [9.347, 2.106, 7.663], [7.524, 4.675, 6.415], [10.386, 3.397, 11.162], [7.769, 8.031, 7.744], [5.43, 5.269, 12.455], [6.704, 9.218, 7.773], [0.022, 6.735, 8.964], [9.01, 6.222, 13.828], [3.265, 4.152, 5.54], [8.193, 6.123, 6.03], [9.105, 8.671, 5.504], [2.894, 2.95, 10.907], [5.142, 0.718, 13.744], [9.156, 0.464, 9.816], [5.032, 1.492, 12.367], [9.963, 10.041, 5.816], [0.976, 9.902, 5.297], [5.645, 8.907, 6.588], [2.952, 1.328, 8.489], [5.485, 0.402, 11.204], [3.444, 2.038, 12.195], [8.317, 7.026, 15.076], [3.756, 7.91, 11.105], [9.767, 0.41, 11.321], [5.669, 4.157, 11.345], [0.024, 8.122, 12.892], [2.338, 2.895, 6.067], [8.776, 10.256, 12.415], [3.705, 6.717, 9.988], [9.232, 5.873, 9.452], [3.351, 7.867, 7.663], [0.69, 3.065, 5.935], [9.98, 10.101, 7.438], [4.397, 5.188, 6.178], [4.894, 10.183, 9.862], [5.988, 9.182, 9.238], [6.004, 2.752, 12.117], [5.934, 4.643, 5.975], [2.359, 10.478, 5.912], [3.961, 5.355, 7.746], [3.424, 9.337, 5.49], [2.252, 0.192, 7.544], [2.692, 1.472, 5.317], [4.458, 0.77, 8.752], [8.807, 7.499, 6.637], [10.143, 7.243, 7.5], [4.354, 6.725, 5.563], [0.215, 7.833, 10.132], [9.407, 3.453, 9.864], [6.968, 4.533, 10.435], [9.003, 0.622, 8.22], [7.481, 0.161, 7.79], [2.263, 7.84, 11.835], [3.873, 4.999, 23.274], [5.023, 3.248, 23.699], [7.972, 8.581, 19.538], [1.938, 4.181, 15.758], [0.297, 6.802, 17.726], [7.768, 1.599, 19.496], [10.273, 3.258, 23.703], [9.3, 6.844, 16.334], [1.834, 4.787, 17.803], [7.367, 2.096, 15.764], [2.581, 3.255, 23.65], [2.753, 2.469, 15.421], [5.344, 4.999, 21.885], [9.771, 8.296, 18.607], [9.813, 5.244, 18.6], [5.342, 8.501, 21.883], [10.27, 10.256, 23.698], [0.036, 10.311, 18.353], [7.828, 10.255, 23.649], [7.87, 8.505, 21.691], [5.344, 1.502, 21.88], [9.688, 4.426, 12.165], [2.578, 10.252, 23.646], [3.844, 6.81, 19.216], [6.834, 8.699, 17.946], [2.622, 1.507, 21.691], [1.591, 6.908, 16.125], [2.62, 8.506, 21.686], [8.776, 3.724, 14.599], [5.02, 10.251, 23.696], [5.018, 6.749, 23.698], [1.611, 9.496, 14.643], [2.92, 5.016, 19.527], [1.208, 10.257, 22.173], [2.793, 1.563, 19.611], [7.871, 5.003, 21.693], [10.269, 6.754, 23.699], [1.711, 8.782, 17.855], [7.826, 6.758, 23.649], [6.297, 1.33, 18.031], [6.462, 3.251, 22.173], [5.502, 10.09, 18.237], [1.212, 3.258, 22.175], [3.847, 10.228, 19.43], [7.226, 6.719, 19.998], [7.873, 1.507, 21.692], [6.618, 10.222, 20.078], [7.83, 3.255, 23.65], [0.134, 3.294, 18.507], [3.871, 8.5, 23.272], [9.121, 8.504, 23.277], [7.961, 4.841, 19.572], [6.458, 6.751, 22.174], [9.124, 5.004, 23.278], [2.577, 6.756, 23.642], [3.876, 1.501, 23.274], [1.384, 6.76, 19.907], [9.332, 1.828, 15.843], [6.459, 10.252, 22.173], [0.093, 8.506, 21.887], [9.167, 3.148, 19.868], [6.685, 3.275, 20.114], [1.346, 10.172, 20.071], [3.821, 3.224, 19.223], [9.125, 1.506, 23.278], [2.68, 8.411, 19.619], [0.094, 1.51, 21.887], [2.622, 5.001, 21.689], [1.207, 6.755, 22.17], [1.374, 1.487, 18.217], [5.292, 4.112, 15.368], [0.092, 5.005, 21.885], [7.289, 4.459, 17.757], [4.919, 5.875, 14.288], [1.653, 6.78, 13.855], [3.114, 5.165, 14.404], [2.0, 1.149, 13.83], [4.223, 10.068, 16.633], [4.937, 7.966, 12.157], [7.162, 4.147, 15.891], [0.135, 3.293, 16.42], [9.964, 9.622, 14.296], [6.531, 9.369, 12.977], [4.967, 1.766, 15.818], [1.45, 3.324, 20.085], [9.291, 1.682, 17.916], [4.059, 7.616, 14.916], [4.225, 3.816, 10.532], [2.823, 8.697, 16.014], [9.061, 10.428, 19.675], [9.855, 10.253, 16.313], [10.269, 1.09, 14.201]]}, "structure_after_r2SCAN": {"cell_angstrom": [10.5, 10.5, 29.0], "elements": "O O O O O Si Si Si Si O Si Si O O O O O O O O Si Si O O Si Si O O O O Si O O Si Si O O Si O O Si Si Si Si O Si O O O O O O Si Si O O O Si O O O O O Si O O O O O Si O O Hf O Hf Hf Hf Hf O O O O O O O O O O O Hf O O O O O O O O O O O O O O Hf Hf Hf O O O O O Hf Hf Hf O O O O O Hf Hf Hf Hf Hf Hf O Hf O Hf Hf O O O O O Hf Hf O O Hf O O O O Zr Ca O Ca O O Zr O Zr Ca Ca O O O O Zr O O O", "tags": "01101001111001001110010101100011110000111111101110000111000000000011100122111121112121122122212112121221121221212121121212212222112211112122211211111111111111111111", "positions_angstrom": [[1.5, 6.109, 8.632], [10.23, 1.831, 11.73], [0.614, 10.012, 11.442], [9.453, 1.032, 5.305], [7.974, 8.448, 14.555], [4.208, 8.184, 6.31], [9.647, 2.476, 6.1], [9.459, 4.635, 13.743], [0.695, 8.387, 11.538], [3.541, 9.314, 10.262], [8.197, 4.546, 9.475], [3.072, 6.487, 8.498], [7.533, 4.379, 8.001], [0.468, 4.619, 14.276], [8.498, 3.562, 5.686], [2.8, 2.696, 7.624], [2.321, 1.701, 9.908], [1.387, 3.721, 11.11], [6.662, 6.124, 15.21], [9.347, 2.106, 7.663], [7.524, 4.675, 6.415], [10.266, 3.331, 11.174], [7.769, 8.031, 7.744], [5.218, 5.245, 12.42], [6.704, 9.218, 7.773], [0.009, 6.707, 8.963], [8.796, 6.098, 13.823], [3.265, 4.152, 5.54], [8.193, 6.123, 6.03], [9.105, 8.671, 5.504], [2.783, 2.894, 10.918], [5.009, 0.696, 13.76], [9.15, 0.426, 9.813], [4.916, 1.477, 12.385], [9.963, 10.041, 5.816], [0.976, 9.902, 5.297], [5.645, 8.907, 6.588], [2.952, 1.328, 8.489], [5.385, 0.387, 11.224], [3.319, 2.002, 12.222], [8.098, 6.904, 15.066], [3.688, 7.905, 11.104], [9.685, 0.349, 11.349], [5.542, 4.137, 11.324], [-0.089, 7.974, 12.874], [2.338, 2.895, 6.067], [8.665, 10.171, 12.4], [3.688, 6.708, 9.989], [9.226, 5.822, 9.446], [3.351, 7.867, 7.663], [0.69, 3.065, 5.935], [9.98, 10.101, 7.438], [4.397, 5.188, 6.178], [4.849, 10.16, 9.864], [5.967, 9.185, 9.232], [5.885, 2.739, 12.11], [5.934, 4.643, 5.975], [2.359, 10.478, 5.912], [3.961, 5.355, 7.746], [3.424, 9.337, 5.49], [2.252, 0.192, 7.544], [2.692, 1.472, 5.317], [4.458, 0.77, 8.752], [8.807, 7.499, 6.637], [10.143, 7.243, 7.5], [4.354, 6.725, 5.563], [0.175, 7.814, 10.123], [9.278, 3.387, 9.885], [6.86, 4.537, 10.428], [9.003, 0.622, 8.22], [7.481, 0.161, 7.79], [2.2, 7.797, 11.841], [3.48, 4.783, 23.316], [4.63, 3.032, 23.741], [7.612, 8.366, 19.571], [1.675, 4.084, 15.835], [0.002, 6.594, 17.787], [7.424, 1.404, 19.522], [9.88, 3.042, 23.745], [9.061, 6.672, 16.33], [1.485, 4.61, 17.892], [7.175, 1.973, 15.794], [2.188, 3.04, 23.692], [2.556, 2.383, 15.546], [4.951, 4.784, 21.927], [9.413, 8.085, 18.635], [9.452, 5.058, 18.634], [4.95, 8.285, 21.924], [9.877, 10.041, 23.74], [-0.311, 10.104, 18.393], [7.435, 10.039, 23.69], [7.477, 8.289, 21.733], [4.951, 1.287, 21.922], [9.564, 4.377, 12.153], [2.185, 10.037, 23.687], [3.486, 6.603, 19.277], [6.485, 8.49, 17.975], [2.229, 1.292, 21.732], [1.368, 6.621, 16.179], [2.228, 8.291, 21.728], [8.578, 3.572, 14.546], [4.627, 10.036, 23.737], [4.625, 6.534, 23.739], [1.413, 9.306, 14.705], [2.573, 4.806, 19.607], [0.816, 10.042, 22.214], [2.43, 1.355, 19.659], [7.478, 4.788, 21.735], [9.876, 6.538, 23.741], [1.369, 8.542, 17.89], [7.434, 6.542, 23.69], [5.975, 1.11, 18.027], [6.069, 3.036, 22.215], [5.164, 9.887, 18.286], [0.819, 3.042, 22.216], [3.476, 10.018, 19.451], [6.845, 6.512, 20.033], [7.48, 1.291, 21.734], [6.243, 10.01, 20.11], [7.437, 3.039, 23.692], [-0.211, 3.111, 18.549], [3.478, 8.285, 23.313], [8.728, 8.289, 23.318], [7.585, 4.64, 19.6], [6.065, 6.536, 22.216], [8.731, 4.788, 23.319], [2.184, 6.541, 23.683], [3.483, 1.285, 23.316], [1.019, 6.558, 19.949], [9.127, 1.653, 15.86], [6.066, 10.037, 22.215], [-0.3, 8.291, 21.928], [8.805, 2.951, 19.893], [6.321, 3.062, 20.138], [0.97, 9.952, 20.104], [3.459, 3.015, 19.284], [8.732, 1.291, 23.319], [2.323, 8.204, 19.676], [-0.299, 1.294, 21.928], [2.229, 4.786, 21.73], [0.814, 6.54, 22.212], [1.032, 1.279, 18.259], [5.159, 3.938, 15.298], [-0.3, 4.79, 21.926], [6.936, 4.278, 17.774], [4.712, 5.706, 14.305], [1.527, 6.617, 13.859], [2.928, 4.947, 14.444], [1.924, 1.01, 13.956], [3.927, 9.864, 16.65], [4.874, 7.991, 12.14], [6.997, 4.02, 15.887], [-0.129, 3.131, 16.453], [9.82, 9.486, 14.295], [6.426, 9.341, 12.984], [4.805, 1.637, 15.908], [1.083, 3.112, 20.13], [8.976, 1.488, 17.93], [3.758, 7.413, 14.905], [4.108, 3.757, 10.51], [2.56, 8.46, 16.087], [8.692, 10.226, 19.689], [9.614, 10.085, 16.309], [10.165, 0.944, 14.239]]}, "run_times": ["melt and quench of 2 cells with the learned potential PET-MAD, 64 runs (164 atoms): 1,963 to 5,732 s each on 4 vCPUs (AMD EPYC, Intel Xeon).", "r²SCAN relaxation, 127 runs (164 atoms): 104 to 916 s each on 16 vCPUs (AMD EPYC, Intel Xeon).", "HSE06 single point, 4 runs (164 atoms): 477 to 692 s each on 16 vCPUs (AMD EPYC, Intel Xeon)."]}